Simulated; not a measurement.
{"material": "amorphous SiO₂/largely crystalline HfO₂ with an oxide layer of 75% Al and 25% B", "family": "dipole layers between amorphous silica and largely crystalline hafnia", "design": {"dopant": "Al", "codopant": "B", "share": 25}, "added_cations_1e14_per_cm2": {"Al": 5.44, "B": 1.81}, "method": "Learned potentials made this structure. NEP89 quenched the two films, and PET-MAD relaxed them, and then, with every mass set to 25 u, melted the middle of the stack at 5000 K, held it at 3200 K for 4.5 ps, cooled it to 1400 K in 9 ps and then to 100 K, and relaxed it. r²SCAN at 500 eV (PAW, Γ point, dipole correction) then relaxed it for up to 12 steps, towards 0.12 eV/Å. Atoms tagged 0 stayed where the potentials put them, and those tagged 2 moved as one body. The undoped stacks' and crystalline oxides' values were calculated beforehand in the DFT code, with the same PAW files. A threshold shift is the vacuum step of a blank, which is the same stack with a layer of HfO₂, less this stack's.", "check_against_measurements": "This method missed its check: for six elements, differences between mean shifts were 0.32 V off, where 0.25 was allowed and predicting no change gives 0.44. That supports a large change's direction, and not its size. The other quantities are unchecked. Measured with Al alone, in other stacks: +40 mV for each 10¹⁴/cm² (Suarez-Segovia et al., IEEE Electron Device Letters), and +0.12 V for 0.56 nm of its oxide (Zheng et al., IEEE Transactions on Electron Devices, 2022). No measured shift was compared for B.", "limits": "There is no silicon channel, gate metal or fixed charge, and the layer was put at the interface by hand. The potentials have no explicit long-range electrostatics. PET-MAD's energies favour large dipoles more than r²SCAN's do, so it probably exaggerates differences between layers. The slab's free faces can set its gap. The melt's height is fixed by an assumed volume for each oxide, which the added thickness mostly repeats.", "note": "This is one small glass. Its step scatters from glass to glass by 0.6 to 1.2 V, depending on the layer, so only the mean of many is a prediction. A state's shares are as the DFT code divides it among the atoms, and another division would give other shares.", "zero_of_the_shifts": "The blank only adds HfO₂ to HfO₂, which should shift nothing, yet its vacuum step lies 0.26 ± 0.05 V from that of the stack with no layer, for an unknown cause. So the zero of these shifts is unsure by about that much, and those from the blank were mostly more negative than the measured ones.", "threshold_shift_of_all_cells_V": {"mean": 0.13, "standard_error": 0.077, "cells": 128, "mean_from_the_stack_with_no_layer": 0.394}, "r2SCAN": {"vacuum_step_hafnia_less_silica_eV": -0.791, "slab_gap_eV": 4.211, "highest_filled_state_shares": {"O": 0.94, "Si": 0.0, "Hf": 0.05, "Al": 0.01, "B": 0.0}, "lowest_empty_state_shares": {"O": 0.4, "Si": 0.0, "Hf": 0.6, "Al": 0.0, "B": 0.0}, "threshold_shift_V": -0.093, "largest_force_left_eV_per_angstrom": 0.764, "dopants": {"Al": {"effective_coordination_number": 4.19, "oxygen_bond_angstrom": 1.799, "share_of_its_oxygens_on_Si": 0.1, "share_of_its_oxygens_on_Hf": 0.7}, "B": {"effective_coordination_number": 2.97, "oxygen_bond_angstrom": 1.368, "share_of_its_oxygens_on_Si": 0.0, "share_of_its_oxygens_on_Hf": 0.5}}, "Si_O_Si_bridges": 47, "oxygens_on_one_Si": 2, "O_O_bonds": 0}, "structure_from_the_learned_potentials": {"cell_angstrom": [10.5, 10.5, 28.0], "elements": "O Si O O O O Si O O O Si O O Si O O Si Si Si O O Si O O O Si Si O Si O O O Si O O Si Si O O Si O Si O Si O O O O Si Si O O Si O O Si O O Si O O O O O O O Si O O O Si O O O Hf O O O O O Hf O O Hf O O Hf O O O Hf O O O Hf O O O Hf O Hf O O O O O O O O O O O Hf O O Hf Hf Hf O O Hf O O Hf Hf Hf Hf Hf Hf Hf O O O Hf Hf Hf O O O O O O Hf O O O O O Al O Al Al Al B O O O B O Al O O Al O", "tags": "01001000101100110111010010110011010010011000100000010010000101110110111111221222111211221221211221211122211212222211212222212122211111112111121211111111111111111111", "positions_angstrom": [[7.891, 5.193, 6.151], [9.322, 2.095, 10.498], [6.822, 0.282, 7.88], [1.609, 0.13, 7.831], [2.026, 1.404, 10.041], [0.536, 1.276, 5.71], [8.693, 3.921, 6.815], [8.406, 7.182, 7.852], [5.986, 9.558, 12.023], [0.491, 7.145, 7.744], [8.858, 4.79, 9.878], [7.893, 1.85, 9.699], [2.058, 3.404, 5.201], [9.74, 7.282, 8.791], [9.692, 6.16, 9.934], [7.065, 8.871, 9.736], [4.563, 2.6, 8.089], [2.469, 7.585, 11.3], [3.39, 4.801, 11.282], [7.36, 4.977, 10.393], [5.439, 8.671, 7.584], [10.085, 8.652, 11.296], [3.94, 5.146, 5.062], [1.858, 6.798, 5.471], [3.036, 5.0, 9.69], [4.308, 0.776, 5.761], [6.005, 5.758, 10.706], [0.878, 7.672, 11.568], [6.03, 9.64, 8.734], [7.02, 7.79, 5.678], [3.374, 8.858, 11.786], [3.977, 0.916, 11.768], [7.302, 1.797, 8.147], [9.937, 8.663, 9.659], [4.41, 7.724, 5.316], [0.564, 7.515, 6.148], [7.024, 8.482, 11.32], [9.622, 7.086, 5.52], [4.414, 2.258, 5.012], [3.258, 2.03, 10.835], [9.44, 1.707, 12.056], [1.221, 1.483, 8.633], [6.127, 2.892, 8.187], [3.434, 6.524, 5.798], [5.004, 4.768, 11.498], [3.928, 3.719, 7.135], [5.436, 10.142, 5.403], [4.317, 1.161, 7.352], [8.194, 6.815, 6.272], [3.628, 3.622, 5.546], [8.135, 2.38, 6.863], [2.868, 6.159, 12.018], [0.884, 2.815, 6.13], [3.536, 6.479, 7.408], [10.233, 1.486, 9.265], [1.424, 10.497, 6.209], [8.848, 4.271, 8.376], [2.868, 0.084, 5.473], [5.616, 8.594, 5.967], [9.668, 3.687, 10.681], [0.703, 9.109, 5.89], [6.33, 7.051, 11.608], [2.84, 3.338, 11.737], [4.808, 10.051, 9.736], [10.112, 3.799, 6.042], [4.186, 2.568, 9.638], [3.664, 6.332, 8.98], [1.507, 2.741, 7.646], [5.252, 6.296, 9.363], [8.553, 8.33, 11.844], [4.527, 9.937, 11.354], [2.854, 7.532, 9.713], [4.409, 8.739, 17.172], [8.068, 6.328, 17.243], [10.117, 0.633, 21.458], [8.37, 10.017, 21.172], [6.834, 3.403, 18.832], [6.618, 9.695, 22.983], [8.368, 7.293, 20.98], [8.365, 2.044, 20.972], [0.09, 4.476, 16.315], [1.479, 5.524, 17.499], [3.864, 9.61, 14.544], [4.866, 8.548, 22.561], [1.146, 0.517, 17.356], [8.562, 3.945, 16.375], [1.366, 8.549, 22.564], [1.366, 4.771, 21.174], [3.035, 0.78, 19.329], [4.866, 10.018, 21.169], [8.366, 3.295, 22.558], [6.586, 0.803, 19.247], [8.367, 4.768, 21.172], [10.104, 6.497, 19.322], [8.276, 7.386, 18.85], [3.118, 2.002, 22.928], [3.121, 7.254, 22.936], [6.508, 4.311, 15.374], [6.617, 5.882, 21.463], [10.142, 1.041, 19.404], [9.796, 10.416, 16.732], [1.366, 8.316, 17.193], [4.864, 4.77, 21.173], [6.613, 7.254, 22.931], [6.616, 2.003, 22.926], [3.201, 5.98, 19.268], [8.262, 3.286, 14.082], [4.863, 7.295, 20.976], [3.002, 8.498, 19.268], [4.864, 2.044, 20.972], [10.113, 2.001, 22.931], [1.366, 10.019, 21.171], [3.116, 0.633, 21.457], [1.363, 7.297, 20.982], [0.492, 3.252, 14.612], [8.591, 2.387, 18.902], [8.368, 8.547, 22.562], [3.272, 4.584, 17.55], [3.115, 9.695, 22.984], [1.363, 2.046, 20.974], [4.865, 3.295, 22.558], [10.118, 9.694, 22.987], [10.114, 7.252, 22.94], [1.478, 7.059, 18.844], [10.116, 5.885, 21.466], [1.319, 2.11, 18.76], [1.365, 3.297, 22.56], [6.618, 0.632, 21.456], [3.115, 5.885, 21.465], [5.285, 10.414, 15.699], [9.85, 0.83, 14.743], [3.165, 3.265, 19.02], [6.559, 8.62, 18.91], [6.679, 4.942, 17.495], [4.856, 7.491, 18.762], [4.918, 2.064, 18.796], [6.616, 4.443, 22.986], [6.571, 6.106, 19.32], [8.952, 9.207, 18.154], [5.6, 1.63, 14.878], [4.878, 5.934, 17.339], [10.116, 4.442, 22.988], [2.876, 9.835, 17.834], [3.114, 4.443, 22.988], [1.743, 3.084, 16.84], [10.22, 3.449, 18.404], [1.555, 9.153, 14.458], [2.286, 0.927, 14.593], [9.645, 2.3, 13.714], [3.472, 3.719, 15.101], [10.451, 9.889, 13.942], [7.278, 10.058, 18.1], [5.109, 3.187, 15.357], [2.623, 10.098, 14.488], [4.357, 0.798, 17.264], [10.482, 9.878, 12.239], [9.818, 8.893, 15.339], [7.808, 3.813, 15.201], [4.99, 3.356, 17.184], [0.724, 7.829, 15.579], [8.386, 1.167, 17.366], [0.309, 6.171, 15.35], [2.103, 2.597, 15.1], [6.969, 9.802, 16.393]]}, "structure_after_r2SCAN": {"cell_angstrom": [10.5, 10.5, 28.0], "elements": "O Si O O O O Si O O O Si O O Si O O Si Si Si O O Si O O O Si Si O Si O O O Si O O Si Si O O Si O Si O Si O O O O Si Si O O Si O O Si O O Si O O O O O O O Si O O O Si O O O Hf O O O O O Hf O O Hf O O Hf O O O Hf O O O Hf O O O Hf O Hf O O O O O O O O O O O Hf O O Hf Hf Hf O O Hf O O Hf Hf Hf Hf Hf Hf Hf O O O Hf Hf Hf O O O O O O Hf O O O O O Al O Al Al Al B O O O B O Al O O Al O", "tags": "01001000101100110111010010110011010010011000100000010010000101110110111111221222111211221221211221211122211212222211212222212122211111112111121211111111111111111111", "positions_angstrom": [[7.891, 5.193, 6.151], [9.303, 2.115, 10.433], [6.822, 0.282, 7.88], [1.609, 0.13, 7.831], [2.0, 1.475, 10.053], [0.536, 1.276, 5.71], [8.693, 3.921, 6.815], [8.406, 7.182, 7.852], [5.976, 9.684, 12.046], [0.491, 7.145, 7.744], [8.814, 4.84, 9.863], [7.868, 1.842, 9.701], [2.058, 3.404, 5.201], [9.74, 7.282, 8.791], [9.701, 6.177, 9.949], [7.046, 8.908, 9.77], [4.563, 2.6, 8.089], [2.402, 7.715, 11.259], [3.381, 4.938, 11.275], [7.302, 5.084, 10.309], [5.439, 8.671, 7.584], [10.056, 8.832, 11.146], [3.94, 5.146, 5.062], [1.858, 6.798, 5.471], [3.065, 5.086, 9.677], [4.308, 0.776, 5.761], [5.999, 5.9, 10.75], [0.838, 7.912, 11.593], [6.03, 9.64, 8.734], [7.02, 7.79, 5.678], [3.412, 8.906, 11.757], [3.988, 0.993, 11.713], [7.302, 1.797, 8.147], [9.88, 8.698, 9.537], [4.41, 7.724, 5.316], [0.564, 7.515, 6.148], [7.049, 8.591, 11.372], [9.622, 7.086, 5.52], [4.414, 2.258, 5.012], [3.236, 2.121, 10.827], [9.408, 1.845, 12.048], [1.221, 1.483, 8.633], [6.127, 2.892, 8.187], [3.434, 6.524, 5.798], [4.99, 4.912, 11.551], [3.928, 3.719, 7.135], [5.436, 10.142, 5.403], [4.317, 1.161, 7.352], [8.194, 6.815, 6.272], [3.628, 3.622, 5.546], [8.135, 2.38, 6.863], [2.783, 6.282, 11.957], [0.884, 2.815, 6.13], [3.536, 6.479, 7.408], [10.214, 1.532, 9.211], [1.424, 10.497, 6.209], [8.848, 4.271, 8.376], [2.868, 0.084, 5.473], [5.616, 8.594, 5.967], [9.618, 3.719, 10.671], [0.703, 9.109, 5.89], [6.404, 7.146, 11.683], [2.812, 3.462, 11.688], [4.8, 10.083, 9.707], [10.112, 3.799, 6.042], [4.174, 2.626, 9.633], [3.627, 6.45, 8.989], [1.507, 2.741, 7.646], [5.191, 6.511, 9.467], [8.589, 8.517, 11.843], [4.519, 10.008, 11.314], [2.727, 7.628, 9.659], [4.664, 9.489, 16.362], [8.355, 6.951, 16.411], [10.27, 1.41, 20.567], [8.523, 10.793, 20.28], [6.952, 4.164, 17.967], [6.771, 10.471, 22.092], [8.521, 8.07, 20.088], [8.518, 2.82, 20.08], [0.088, 5.438, 15.586], [1.65, 6.453, 16.573], [3.523, 10.509, 14.402], [5.02, 9.324, 21.669], [1.467, 1.435, 16.495], [8.591, 4.608, 15.492], [1.519, 9.326, 21.673], [1.519, 5.547, 20.282], [3.243, 1.583, 18.429], [5.019, 10.794, 20.277], [8.519, 4.071, 21.666], [6.691, 1.562, 18.409], [8.52, 5.545, 20.28], [10.269, 7.268, 18.452], [8.425, 8.127, 17.983], [3.271, 2.779, 22.036], [3.274, 8.03, 22.045], [6.57, 5.181, 14.475], [6.77, 6.659, 20.571], [10.324, 1.782, 18.436], [10.069, 11.234, 16.166], [1.306, 9.272, 16.366], [5.017, 5.546, 20.281], [6.766, 8.031, 22.04], [6.769, 2.779, 22.034], [3.328, 6.795, 18.387], [8.323, 4.253, 13.127], [5.016, 8.071, 20.085], [3.128, 9.322, 18.336], [5.017, 2.82, 20.08], [10.266, 2.778, 22.039], [1.519, 10.795, 20.28], [3.269, 1.41, 20.565], [1.516, 8.073, 20.09], [0.518, 4.263, 13.847], [8.722, 3.176, 18.038], [8.521, 9.323, 21.671], [3.402, 5.425, 16.662], [3.268, 10.472, 22.093], [1.516, 2.822, 20.083], [5.018, 4.071, 21.666], [10.271, 10.47, 22.096], [10.267, 8.028, 22.048], [1.615, 7.925, 17.959], [10.269, 6.661, 20.574], [1.521, 2.949, 17.878], [1.518, 4.073, 21.668], [6.771, 1.408, 20.565], [3.268, 6.661, 20.573], [5.434, 11.235, 14.783], [9.996, 1.827, 14.387], [3.317, 4.088, 18.13], [6.721, 9.362, 18.077], [6.804, 5.701, 16.634], [4.999, 8.272, 17.894], [5.079, 2.862, 17.924], [6.769, 5.219, 22.094], [6.723, 6.857, 18.425], [9.061, 9.943, 17.389], [5.714, 2.472, 13.96], [5.03, 6.729, 16.457], [10.269, 5.218, 22.096], [3.116, 10.646, 16.861], [3.268, 5.219, 22.096], [1.813, 4.023, 16.01], [10.327, 4.277, 17.576], [1.33, 10.207, 13.723], [2.182, 1.91, 13.757], [9.698, 3.178, 13.27], [3.559, 4.599, 14.274], [10.175, 10.938, 13.207], [7.398, 10.819, 17.256], [5.197, 4.023, 14.474], [2.382, 11.086, 13.937], [4.639, 1.598, 16.397], [10.424, 10.284, 11.582], [9.665, 9.85, 14.618], [7.846, 4.662, 14.302], [5.127, 4.164, 16.292], [0.574, 8.796, 14.765], [8.477, 1.862, 16.625], [0.216, 7.118, 14.594], [2.122, 3.56, 14.285], [7.027, 10.589, 15.566]]}, "run_times": ["melt and quench of 2 cells with the learned potential PET-MAD, 64 runs (164 atoms): 2,180 to 7,327 s each on 4 vCPUs (AMD EPYC, Intel Xeon).", "r²SCAN relaxation, 128 runs (164 atoms): 112 to 1,046 s each on 16 vCPUs (AMD EPYC, Intel Xeon).", "HSE06 single point, 4 runs (164 atoms): 366 to 703 s each on 16 vCPUs (AMD EPYC)."]}